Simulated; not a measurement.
{"formula": "Dy3CuGeSe7", "space_group": "P6_3", "property": "point defect", "of": {"defect": "Ni on Cu's site"}, "method": {"name": "HSE06 supercell at one k-point, with the atoms held where r²SCAN left them after a search in PBEsol, and corrected for its size", "program": "VASP 6.6.1, with our DFT code for the band gap and the permittivities, and pydefect 0.10.1 for the correction", "known_error": "Twelve levels of V to Ni in five semiconductors, none an oxide or halide, lay 0.2 eV too near the valence band on average and up to 0.75."}, "notes": ["Charges from +3 to −1 were calculated, in a supercell of 48 atoms whose images lie 10.2 Å apart. There, at one mean-value k-point, away from Γ, VASP relaxed 30 defect structures with PBEsol, and then, with r²SCAN, the best at each charge that the defect held. A relaxation stops, often at its first step in the second functional, once it is predicted to gain under 4 meV more in the first or 8 meV in the second, and that gain is counted. One that runs out of steps may have up to 50 meV left. The size correction (after Kumagai and Oba) uses a static permittivity of 16.3 to 16.6 by axis.", "Where Ni has a partly filled d or f shell, its levels are less sure, since its structures and spins come from semilocal functionals, and a hybrid too can misplace such a shell.", "Only the nearest neighbours are listed, so longer bonds may be left out.", "The remaining notes are on the crystal's structure and ground state.", "Dy is calculated as trivalent, with its 4f electrons held in the core, so their moment and levels are left out. Its PAW file is pslibrary's, regenerated with an added f projector that was set by agreement with VASP.", "r²SCAN puts Cu's and Ag's filled d levels too high, so such a compound's gap is typically 0.6 to 1.1 eV too narrow, and can close."], "caution": "Some of these results are doubtful; see the notes after them.", "structure": {"cell": {"a": 10.234, "c": 6.168}, "sites": [["Dy", "6c", 0.1411, 0.3574, 0], ["Cu", "2a", 0, 0, 0.4271], ["Ge", "2b", "1/3", "2/3", 0.5832], ["Se", "2b", "1/3", "2/3", 0.2031], ["Se", "6c", 0.0931, 0.5719, 0.746], ["Se", "6c", 0.107, 0.262, 0.4485]], "relaxed_in": "r²SCAN", "starting_structure": "a measured one from the Crystallography Open Database"}, "values": {"host_band_gap_eV": 2.04, "stable_charges": [1, 0, -1], "transition_levels": [{"charges": "+1/0", "above_valence_band_eV": 0.95, "below_conduction_band_eV": 1.09}, {"charges": "0/-1", "above_valence_band_eV": 1.94, "below_conduction_band_eV": 0.1}]}, "ground_state": {"method": "r²SCAN", "program": "our DFT code", "energy_above_hull_meV_per_atom": 7, "magnetic_order_without_4f_moments": "none"}, "notes_on_the_results": {"notes": ["VASP then ran HSE06 on five of the defect's structures and on the perfect cell, with the atoms held. Those are the states that were stable in r²SCAN or might become so, with any other spin that lay lowest in PBEsol but that neither of the two could hold, and the hybrid hasn't tested any other charge. The valence-band top is the perfect cell's highest level, moved by r²SCAN's step from its k-point to the true top, and the gap of 2.0 eV is HSE06's by our DFT code. The 4f electrons of Dy are held in the core, so any band edge, level or trapping that they would bring is left out.", "As the Fermi level rises through the gap, the defect's charge goes from +1 to 0, then −1. (+1/0) lies 0.95 eV above the valence-band top and 1.09 eV below the conduction-band bottom. (0/−1) lies 1.94 eV above the valence-band top and 0.10 eV below the conduction-band bottom.", "Counting from the valence-band top, the study from r²SCAN's energies, in the same gap, has (+1/0) at 0.97 eV; (0/−1) at 1.41 eV.", "At a charge of +1, with two unpaired electrons and 83% of the atoms' spin on one Ni, it has 3 Se at 2.43 Å and 1 Cu at 2.51 Å, where Cu had 3 Se at 2.34 Å, and lies 1.0 Å off the site. At a charge of 0, with one unpaired electron and 93% of the atoms' spin on one Ni, it has 3 Se at 2.30 to 2.34 Å, where Cu had 3 Se at 2.34 Å. At a charge of −1, it has 3 Se at 2.30 Å and 1 Cu at 2.80 Å, where Cu had 3 Se at 2.34 Å.", "The level (0/−1) lies so near the conduction-band bottom that the charge −1 may not be stable."]}, "run_times": {"this_property": ["Our DFT code, r²SCAN single point (24 atoms, 36 k-points): 47 s on 4 vCPUs (AMD EPYC).", "Our DFT code, HSE06 single point with band energies (24 atoms, 45 k-points, bands at 2 k-points): 5.0 min on 32 vCPUs (AMD EPYC).", "Our DFT code, r²SCAN single point with band energies (24 atoms, 45 k-points, bands at 4 k-points): 56 s on 4 vCPUs (AMD EPYC).", "Our DFT code, r²SCAN DFPT Γ-point phonons, permittivity and Born charges with their ground state (24 atoms, 45 k-points, 288-point k-mesh for the field's response in a reduced basis): 59 min on 16 vCPUs (AMD EPYC).", "pydefect, finite-size charge corrections, 33 runs: 2 to 3 s each on 4 vCPUs, summing to 78 s.", "Its runs, timed or not, include those on the perfect crystal, and the semilocal search for the defect's structures."]}}